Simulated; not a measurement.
{"formula": "Ti5GeSi2", "space_group": "I4/mcm", "property": "magnetic ground state among collinear orders", "method": {"name": "r²SCAN", "program": "dft", "known_error": "On metals with no moment on V to Ni or in an f shell in our tests, it told rightly whether a magnet has a net moment or is an antiferromagnet in 4 of 7, gave moments to 7 of 18 that have no magnetic order, and made weak magnets' moments several times too large. Its competing phases and elements may have used any of our builds. Put on one zero, their energies agreed within 0.13 meV per atom in nine of ten, but about one magnetic run in fifty ended in another state."}, "notes": ["The moments are spins alone, and a site's is that within a sphere whose radius is about 0.4 of its atom's shortest bond.", "A label such as Ti2 counts that element's sites, in the structure's order."], "caution": "Some of these results are doubtful; see the notes after them.", "values": {"magnetic_order": "antiferromagnetic", "kind_of_order_is_decided_in_this_method": true, "net_moment_μB_per_formula_unit": 0.0, "site_moments_μB": {"Ti2": [0.44, -0.44]}, "list_of_orders": [{"order": "the ground state's order (spins opposed in none of the Ti2–Ti2 pairs at 3.05 Å, all at 3.17 Å and all at 3.45 Å)", "energy_meV_per_magnetic_atom": -15.9}, {"order": "spins opposed in all of the Ti2–Ti2 pairs at 3.05 Å, half at 3.17 Å and none at 3.45 Å", "energy_meV_per_magnetic_atom": -4.9}, {"order": "spins opposed in none of the Ti2–Ti2 pairs at 3.05 Å, all at 3.17 Å and none at 3.45 Å (0.3 μB on Ti)", "energy_meV_per_magnetic_atom": -2.3}, {"order": "spins opposed in none of the Ti2–Ti2 pairs at 3.05 Å, none at 3.17 Å and all at 3.45 Å (0.2 μB on Ti)", "energy_meV_per_magnetic_atom": -1.2}, {"order": "parallel spins (0.2 μB on Ti)", "energy_meV_per_magnetic_atom": 0}]}, "structure": {"cell": {"a": 6.574, "c": 11.528}, "sites": [["Ti", "4c", 0, 0, 0], ["Ti", "16l", 0.1658, 0.6658, 0.1494], ["Ge", "4a", 0, 0, 0.25], ["Si", "8h", 0.3702, 0.8702, 0]], "relaxed_in": "r²SCAN", "starting_structure": "a calculated one from the Alexandria database"}, "ground_state": {"method": "r²SCAN", "program": "dft", "energy_above_hull_meV_per_atom": 31}, "notes_on_the_results": {"notes": ["By their coarse meshes of k-points, the list's energies can be several meV off.", "Spins are parallel out to 3.08 Å, and opposed in all of the Ti2–Ti2 pairs at 3.18 Å and in all at 3.44 Å. DFT often gives a metal weak moments that the real one lacks, so this one's may not be real.", "This is the lowest state found from 29 collinear starts. The list's distances and energies, per magnetic atom, are from rougher runs with fewer k-points, on the structure relaxed from parallel spins. With the two compared states relaxed and with the full k-points, this state lies 17.2 meV per magnetic atom below parallel spins. The list leaves out further states, from +4.4 up. The atoms that count as magnetic here are 4/5 of the Ti."]}}